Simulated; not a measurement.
{"formula": "Sr2Zn2O2SeS", "space_group": "P3m1", "property": "point defect", "of": {"defect": "N on S's site"}, "method": {"name": "r²SCAN supercell at one k-point, searched from several starting structures in PBEsol, relaxed in VASP, given its energies by single points in our DFT code, corrected for its size, and set against HSE06's band edges", "program": "VASP 6.6.1 for the supercells' structures, with our DFT code for their energies, our DFT code for the band edges and the permittivity, and pydefect 0.10.1 for the correction", "known_error": "Twenty-four acceptors' levels were 0.26 eV from measured ones on average, and mostly too deep, and localised holes were up to 0.8 eV too deep; formation energies were 0.5 eV off for Schottky and Frenkel pairs, nearly all in halides, and a like calculation of neutral oxygen vacancies was 0.8 eV off. All those tests but the oxygen vacancies' had VASP's energies for the supercells, and not our DFT code's. The cells weren't relaxed again in our DFT code, which would usually change the energies only slightly. A capture's relaxation and emission peak are more sensitive to that."}, "notes": ["Charges from +1 to −1 were calculated, in a supercell of 56 atoms whose images lie 10.5 Å apart. There, at one mean-value k-point, away from Γ, VASP relaxed ten defect structures with PBEsol, and then, with r²SCAN, the best at each charge that the defect held. A relaxation stops, often at its first step in the second functional, once it is predicted to gain under 4 meV more in the first or 8 meV in the second, and that gain is counted. One that runs out of steps may have up to 50 meV left. The size correction (after Kumagai and Oba) uses a static permittivity of 9.2 to 10.9 by axis.", "N₂ and O₂ are taken as no richer than at 1000 K and 1 bar, and all else is at 0 K.", "The remaining notes are on the crystal's structure and ground state.", "The gap in r²SCAN is typically 20 to 30% too narrow, by our tests."], "caution": "Some of these results are doubtful; see the notes after them.", "values": {"host_band_gap_eV": 3.1, "stable_charges": [0, -1], "further_charges_may_be_stable": true, "transition_levels": [{"charges": "0/-1", "above_valence_band_eV": 1.01, "below_conduction_band_eV": 2.09, "kind": "hole localised at the defect"}], "formation_energy_with_fermi_level_at_valence_band_top_eV": {"0": 2.67, "-1": 3.69}, "formation_energy_with_fermi_level_in_mid_gap_eV": 2.14, "growth_for_these_energies": {"favours_the_defect": "most", "chemical_potentials_from_elements_at_0_K_eV": {"N": -1.03, "S": -2.18}, "in_equilibrium_with": ["N₂ gas at 1000 K and 1 bar", "solid ZnO from the Materials Project", "solid SrZnOS from OQMD", "solid Sr₄Zn₅₁ from the Materials Project", "solid SrZnO₂ from the Materials Project"]}, "unpaired_electrons": {"0": 1, "-1": 0}, "capture_of_a_carrier": {"charge_before": 0, "captures": "electron", "zero_phonon_line_eV": 2.09, "relaxation_energy_eV": 0.86, "mean_phonon_energy_meV": 35, "huang_rhys_factor": 24.4, "classical_barrier_to_nonradiative_capture_eV": 0.44, "emission_peak_if_radiative_eV": 1.23, "emission_width_at_300_K_eV": 0.53}}, "structure": {"cell": {"a": 3.968, "c": 11.684}, "sites": [["Sr", "1a", 0, 0, 0], ["Sr", "1b", "1/3", "2/3", 0.4887], ["Zn", "1c", "2/3", "1/3", 0.2643], ["Zn", "1c", "2/3", "1/3", 0.7754], ["O", "1c", "2/3", "1/3", 0.4257], ["O", "1c", "2/3", "1/3", 0.9369], ["Se", "1a", 0, 0, 0.6931], ["S", "1b", "1/3", "2/3", 0.1945]], "relaxed_in": "r²SCAN", "starting_structure": "a calculated one from the Open Quantum Materials Database"}, "ground_state": {"method": "r²SCAN", "program": "our DFT code", "energy_above_hull_meV_per_atom": 3, "magnetic_order": "none"}, "notes_on_the_results": {"notes": ["Aligned by the mean electrostatic potential, HSE06's valence-band top lies 0.39 eV below r²SCAN's, and its conduction-band bottom 0.18 eV above r²SCAN's, whose gap is 2.53 eV with the supercell's settings. Unless it is said below, a deep level stays put while those edges move, so its depth changes by that edge's shift.", "The formation energies and levels are from single points in our DFT code with r²SCAN, at the same k-point, on the structures that VASP relaxed: the perfect cell's and the defect's at charges of +1, 0 and −1, and also as the trapped hole distorts it. The elements' energies are our DFT code's too, as the chemical potentials are. The structures, the spins, the orbitals that decide which states count and the relaxation that follows a capture are VASP's. So are r²SCAN's own gap and band edges above.", "At the level (0/−1) the hole is localised on a single N (one with 3 Sr and 3 Zn neighbours). Its energy is taken from the orbital that it empties, in the distorted cell with that orbital filled, since r²SCAN would spread it out, and moves with the valence-band top from r²SCAN to HSE06. It isn't known whether the defect can turn positive, since no starting structure put a second hole into the first one's distortion.", "At a charge of −1, it has 3 Zn at 1.99 Å and 3 Sr at 3.01 Å, where S had 3 Zn at 2.43 Å and 4 Sr at 3.23 to 3.44 Å (of which 1 Sr is now 3.79 Å away). At a charge of 0 the defect has the localised hole. 61% of its orbital is on one N, with 12% in all on two Zn nearby. The N's 3 bonds to Zn, of 1.99 Å, lengthen by 0.02 Å, and its 3 bonds to Sr, of 3.01 Å, lengthen by 0.37 Å. The N moves 0.38 Å relative to those neighbours.", "These energies put the crystal 3 meV per atom above its competing phases of other formulas, which is within the functional's error, so it is taken as level with them, which narrows the chemical potentials' range or fixes them.", "At a charge of 0 the defect can capture an electron from the conduction-band bottom, which frees 2.09 eV. The atoms then move, by 3.7 amu^½ Å in mass-weighted distance, and give 0.86 eV to phonons, so the emission peaks at 1.23 eV. Of that relaxation, 0.27 eV is the correction for the cell's size, mostly for the ions' polarisation beyond it. The motion and its forces are only those within the cell. By the forces that set off that motion, the phonons' mean energy is 35 meV, and so the Huang–Rhys factor is 24. That makes the band 0.41 eV wide at half its height in the cold, and 0.53 eV at 300 K. The two states' parabolas cross 0.44 eV up, which is the classical barrier to capture without light. Any error in HSE06's gap passes into these energies. Stiff modes rule the phonons' mean energy, so the Huang–Rhys factor is a lower bound. In our tests in GaN, this method's emission peaks were 0.15 to 0.9 eV too low.", "With the Fermi level at the valence-band top, the formation energy is 5.10 eV at a charge of +1. By these runs that charge is never stable, and in a larger cell the defect may not keep it.", "Only the nearest neighbours are listed, so longer bonds may be left out. HSE06 often makes so wide a gap too narrow, by a few tenths of an eV or, in the widest, by over 2 eV, so levels may lie further from one edge or both than is given, and one just inside the true gap may be missed. The edges' error also passes into the formation energies of charged states, and of those with a shallow or localised carrier."]}, "run_times": {"this_property": ["Our DFT code, r²SCAN single point (8 atoms, 72 k-points): 7 s on 4 vCPUs (AMD EPYC).", "Our DFT code, HSE06 single point (8 atoms, 72 k-points): 36 s on 16 vCPUs (AMD EPYC).", "Our DFT code, r²SCAN single point with band energies (8 atoms, 144 k-points, bands at 4 k-points): 7 s on 4 vCPUs (AMD EPYC).", "Our DFT code, r²SCAN DFPT Γ-point phonons, permittivity and Born charges with their ground state (8 atoms, 144 k-points, further k-points of its own for the field's response): 40 s on 16 vCPUs (AMD EPYC).", "pydefect, finite-size charge corrections, 17 runs: 2 to 4 s each on 4 vCPUs (AMD EPYC), summing to 45 s.", "Our DFT code, r²SCAN single point, 5 runs (56 atoms, 1 k-point): from 24 s (charged cell) to 54 s (spin-polarised) on 4 vCPUs (Intel Xeon), summing to 2.6 min.", "Our DFT code, r²SCAN single point with band energies (8 atoms, 144 k-points, bands at 17 k-points): 9 s on 4 vCPUs (Intel Xeon).", "Its runs, timed or not, include those on the perfect crystal, and any on an element, but not those behind its hull of competing phases."]}}